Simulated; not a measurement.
{"material": "amorphous SiO₂/largely crystalline HfO₂ with an oxide layer of 75% Mg and 25% Y", "family": "dipole layers between amorphous silica and largely crystalline hafnia", "design": {"dopant": "Mg", "codopant": "Y", "share": 25}, "added_cations_1e14_per_cm2": {"Mg": 5.44, "Y": 1.81}, "method": "Learned potentials made this structure. NEP89 quenched the two films, and PET-MAD relaxed them, and then, with every mass set to 25 u, melted the middle of the stack at 5000 K, held it at 3200 K for 4.5 ps, cooled it to 1400 K in 9 ps and then to 100 K, and relaxed it. r²SCAN at 500 eV (PAW, Γ point, dipole correction) then relaxed it for up to 12 steps, towards 0.12 eV/Å. Atoms tagged 0 stayed where the potentials put them, and those tagged 2 moved as one body. The undoped stacks' and crystalline oxides' values were calculated beforehand in the DFT code, with the same PAW files. A threshold shift is the vacuum step of a blank, which is the same stack with a layer of HfO₂, less this stack's.", "check_against_measurements": "This method missed its check: for six elements, differences between mean shifts were 0.32 V off, where 0.25 was allowed and predicting no change gives 0.44. That supports a large change's direction, and not its size. The other quantities are unchecked. Measured with Y alone, in other stacks: −0.14 V for 0.1 nm of its oxide, and −0.22 V for 0.7 nm (Zheng et al., IEEE Transactions on Electron Devices, 2022).", "limits": "There is no silicon channel, gate metal or fixed charge, and the layer was put at the interface by hand. The potentials have no explicit long-range electrostatics. PET-MAD's energies favour large dipoles more than r²SCAN's do, so it probably exaggerates differences between layers. The slab's free faces can set its gap. The melt's height is fixed by an assumed volume for each oxide, which the added thickness mostly repeats.", "note": "This is one small glass. Its step scatters from glass to glass by 0.6 to 1.2 V, depending on the layer, so only the mean of many is a prediction. A state's shares are as the DFT code divides it among the atoms, and another division would give other shares.", "zero_of_the_shifts": "The blank only adds HfO₂ to HfO₂, which should shift nothing, yet its vacuum step lies 0.26 ± 0.05 V from that of the stack with no layer, for an unknown cause. So the zero of these shifts is unsure by about that much, and those from the blank were mostly more negative than the measured ones.", "threshold_shift_of_all_cells_V": {"mean": -0.3, "standard_error": 0.068, "cells": 128, "mean_from_the_stack_with_no_layer": -0.035}, "r2SCAN": {"vacuum_step_hafnia_less_silica_eV": -0.54, "slab_gap_eV": 4.471, "highest_filled_state_shares": {"Si": 0.02, "O": 0.95, "Hf": 0.03, "Mg": 0.01, "Y": 0.0}, "lowest_empty_state_shares": {"Si": 0.0, "O": 0.39, "Hf": 0.61, "Mg": 0.0, "Y": 0.0}, "threshold_shift_V": -1.602, "largest_force_left_eV_per_angstrom": 0.887, "dopants": {"Mg": {"effective_coordination_number": 4.43, "oxygen_bond_angstrom": 2.05, "share_of_its_oxygens_on_Si": 0.59, "share_of_its_oxygens_on_Hf": 0.59}, "Y": {"effective_coordination_number": 6.18, "oxygen_bond_angstrom": 2.356, "share_of_its_oxygens_on_Si": 0.57, "share_of_its_oxygens_on_Hf": 0.64}}, "Si_O_Si_bridges": 40, "oxygens_on_one_Si": 16, "O_O_bonds": 0}, "structure_from_the_learned_potentials": {"cell_angstrom": [10.5, 10.5, 28.0], "elements": "Si Si O O O Si O Si Si O O Si O O Si O O O O O O Si O O Si Si Si Si O O O Si O O O O Si O Si O O O O O Si O O O Si O O Si O Si O O Si O O O Si O Si O O O O O Si O Si O Hf O Hf O O O O O O O O O Hf Hf Hf Hf O O O O O O O Hf Hf Hf O O O O O Hf Hf O O O O Hf O Hf O O O Hf O Hf Hf O Hf O O Hf O O O O Hf Hf Hf O Hf O O O O O Hf O Hf O O O O Mg O Y O Mg O Y O Mg O Mg Mg Mg O O O", "tags": "11010011101110000100101101000010011000100000001101111100010111110011101111111111112121212122211211222122222122221212212212121221212111212111122211111111111111111", "positions_angstrom": [[7.004, 4.612, 12.359], [5.737, 7.514, 9.417], [6.332, 1.3, 5.078], [3.314, 6.547, 12.878], [5.314, 8.679, 8.286], [4.929, 1.329, 5.932], [3.1, 3.992, 13.351], [8.359, 4.434, 10.403], [1.322, 9.821, 12.9], [9.841, 3.925, 6.805], [7.08, 5.377, 10.879], [4.694, 1.222, 15.781], [2.107, 4.828, 15.76], [1.359, 10.039, 5.325], [8.41, 9.022, 7.272], [3.289, 8.158, 5.505], [5.456, 6.79, 6.301], [5.482, 4.609, 12.764], [3.045, 9.826, 7.518], [9.927, 9.384, 6.843], [4.445, 6.568, 9.933], [8.284, 3.799, 7.267], [2.741, 2.11, 9.817], [1.99, 10.039, 14.368], [10.483, 0.13, 5.97], [8.751, 9.73, 12.945], [7.74, 1.018, 5.852], [6.879, 6.454, 6.996], [4.402, 2.863, 6.012], [0.426, 1.409, 6.84], [1.067, 3.191, 11.48], [3.821, 6.833, 6.284], [3.861, 0.31, 5.242], [1.248, 2.226, 13.854], [7.96, 5.521, 13.332], [8.003, 7.577, 6.667], [0.567, 2.962, 7.231], [3.082, 6.84, 7.762], [1.63, 3.293, 10.026], [7.867, 2.301, 6.839], [8.279, 9.181, 8.864], [9.19, 0.723, 5.099], [6.716, 6.516, 8.615], [3.444, 5.372, 5.658], [4.472, 10.071, 8.291], [1.948, 3.514, 6.657], [8.559, 8.142, 13.145], [4.118, 10.482, 9.872], [2.856, 9.693, 5.887], [4.459, 2.202, 17.115], [9.729, 4.984, 11.011], [3.409, 5.746, 8.943], [6.565, 8.138, 10.695], [7.765, 0.786, 15.462], [8.104, 3.951, 8.859], [0.556, 2.949, 8.849], [3.469, 4.04, 6.607], [10.271, 10.323, 13.13], [7.447, 10.14, 6.634], [6.232, 1.36, 15.322], [2.836, 2.424, 13.478], [1.959, 10.442, 11.518], [1.893, 7.025, 13.386], [0.611, 5.935, 13.446], [3.98, 4.497, 8.112], [5.157, 0.792, 7.465], [2.445, 4.88, 10.003], [8.25, 10.016, 11.407], [3.122, 0.892, 10.85], [7.414, 4.981, 6.571], [8.206, 8.735, 10.394], [9.27, 7.624, 10.584], [7.419, 6.612, 18.779], [2.01, 7.449, 14.955], [7.739, 0.953, 18.749], [6.197, 4.534, 15.719], [0.61, 10.224, 16.716], [9.575, 4.539, 15.313], [0.954, 7.662, 17.16], [0.746, 2.404, 17.03], [0.272, 5.013, 17.628], [9.473, 2.489, 19.059], [2.359, 9.462, 22.913], [5.78, 7.832, 19.276], [2.357, 2.777, 21.388], [2.227, 3.953, 17.568], [5.856, 8.026, 21.393], [0.775, 6.652, 18.875], [4.107, 6.623, 20.907], [5.765, 2.551, 19.312], [9.358, 9.458, 22.918], [7.607, 9.145, 21.101], [2.356, 1.401, 22.86], [9.33, 7.489, 19.093], [3.608, 1.667, 12.2], [4.109, 0.112, 22.485], [2.38, 9.102, 16.394], [9.318, 3.391, 17.043], [2.357, 6.652, 22.863], [0.607, 9.145, 21.098], [0.61, 6.624, 20.907], [9.473, 10.394, 18.806], [0.607, 3.895, 21.095], [5.857, 2.778, 21.388], [7.608, 0.111, 22.486], [2.355, 4.21, 22.914], [7.606, 6.625, 20.907], [5.848, 5.322, 19.042], [4.106, 1.374, 20.904], [7.608, 5.361, 22.486], [0.61, 1.373, 20.902], [9.358, 2.777, 21.387], [2.352, 5.31, 19.029], [5.859, 4.206, 22.917], [5.882, 0.009, 18.626], [4.107, 5.361, 22.489], [7.609, 1.373, 20.903], [7.543, 6.117, 15.516], [0.608, 5.361, 22.486], [9.358, 6.648, 22.861], [0.706, 0.986, 18.574], [4.108, 3.896, 21.1], [2.387, 7.779, 19.368], [9.358, 8.027, 21.392], [2.549, 10.469, 18.329], [4.11, 9.148, 21.096], [9.357, 1.397, 22.856], [7.966, 3.36, 11.768], [2.358, 8.028, 21.391], [4.187, 1.082, 18.855], [0.608, 0.112, 22.484], [4.289, 10.208, 16.22], [4.069, 6.529, 18.749], [9.072, 1.816, 15.454], [5.857, 9.455, 22.922], [6.946, 7.426, 17.018], [9.358, 4.208, 22.915], [2.404, 2.467, 19.152], [5.975, 3.859, 17.665], [7.962, 4.988, 17.568], [0.446, 6.092, 15.729], [5.858, 1.396, 22.855], [7.608, 3.896, 21.098], [5.855, 6.647, 22.863], [1.211, 8.221, 12.522], [6.791, 7.366, 12.81], [3.674, 1.87, 14.75], [4.297, 5.353, 14.848], [9.275, 7.234, 15.812], [5.622, 8.913, 17.365], [7.873, 10.275, 16.746], [10.244, 3.778, 13.035], [3.871, 7.815, 17.179], [3.759, 4.98, 11.842], [7.516, 2.424, 17.385], [0.508, 1.073, 15.254], [9.498, 8.942, 17.185], [9.692, 6.742, 12.165], [7.864, 10.484, 14.042], [5.985, 6.917, 14.499], [4.122, 4.842, 17.318]]}, "structure_after_r2SCAN": {"cell_angstrom": [10.5, 10.5, 28.0], "elements": "Si Si O O O Si O Si Si O O Si O O Si O O O O O O Si O O Si Si Si Si O O O Si O O O O Si O Si O O O O O Si O O O Si O O Si O Si O O Si O O O Si O Si O O O O O Si O Si O Hf O Hf O O O O O O O O O Hf Hf Hf Hf O O O O O O O Hf Hf Hf O O O O O Hf Hf O O O O Hf O Hf O O O Hf O Hf Hf O Hf O O Hf O O O O Hf Hf Hf O Hf O O O O O Hf O Hf O O O O Mg O Y O Mg O Y O Mg O Mg Mg Mg O O O", "tags": "11010011101110000100101101000010011000100000001101111100010111110011101111111111112121212122211211222122222122221212212212121221212111212111122211111111111111111", "positions_angstrom": [[6.967, 3.871, 12.312], [5.71, 7.5, 9.386], [6.332, 1.3, 5.078], [3.397, 5.83, 12.711], [5.314, 8.679, 8.286], [4.929, 1.329, 5.932], [3.236, 3.394, 13.766], [8.34, 4.202, 10.417], [1.522, 9.275, 12.753], [9.841, 3.925, 6.805], [7.191, 5.174, 11.18], [4.861, 0.438, 15.589], [2.226, 4.424, 15.818], [1.359, 10.039, 5.325], [8.41, 9.022, 7.272], [3.289, 8.158, 5.505], [5.456, 6.79, 6.301], [5.442, 3.772, 12.56], [3.045, 9.826, 7.518], [9.927, 9.384, 6.843], [4.44, 6.582, 9.897], [8.284, 3.799, 7.267], [2.66, 1.962, 9.763], [2.252, 9.387, 14.176], [10.483, 0.13, 5.97], [8.957, 9.033, 12.884], [7.74, 1.018, 5.852], [6.879, 6.454, 6.996], [4.402, 2.863, 6.012], [0.426, 1.409, 6.84], [1.434, 3.207, 11.535], [3.821, 6.833, 6.284], [3.861, 0.31, 5.242], [1.306, 1.635, 13.697], [8.033, 4.203, 13.477], [8.003, 7.577, 6.667], [0.567, 2.962, 7.231], [3.082, 6.84, 7.762], [1.667, 3.27, 9.989], [7.867, 2.301, 6.839], [8.279, 9.181, 8.864], [9.19, 0.723, 5.099], [6.716, 6.516, 8.615], [3.444, 5.372, 5.658], [4.472, 10.071, 8.291], [1.948, 3.514, 6.657], [8.765, 7.43, 12.811], [4.154, 10.416, 9.857], [2.856, 9.693, 5.887], [4.673, 1.412, 16.902], [9.78, 4.577, 10.999], [3.392, 5.743, 8.95], [6.644, 8.003, 10.647], [7.892, 0.093, 15.319], [8.104, 3.951, 8.859], [0.556, 2.949, 8.849], [3.469, 4.04, 6.607], [10.463, 9.612, 13.18], [7.447, 10.14, 6.634], [6.367, 0.638, 15.063], [2.911, 1.87, 13.568], [2.009, 10.132, 11.421], [2.03, 6.45, 13.183], [0.687, 5.47, 13.286], [3.98, 4.497, 8.112], [5.157, 0.792, 7.465], [2.349, 4.849, 9.864], [8.577, 9.58, 11.398], [3.072, 0.724, 10.778], [7.414, 4.981, 6.571], [8.314, 8.441, 10.27], [9.29, 7.218, 10.186], [7.549, 5.871, 18.531], [2.154, 6.87, 14.743], [7.854, 0.225, 18.527], [6.162, 4.025, 15.613], [0.726, 9.548, 16.47], [9.921, 3.83, 15.146], [1.044, 7.038, 16.962], [0.874, 1.716, 16.829], [0.319, 4.328, 17.524], [9.605, 1.758, 18.826], [2.497, 8.684, 22.677], [5.885, 7.068, 19.036], [2.495, 2.0, 21.151], [2.259, 3.274, 17.464], [5.994, 7.249, 21.157], [0.893, 5.966, 18.659], [4.245, 5.846, 20.671], [5.917, 1.775, 19.087], [9.496, 8.68, 22.681], [7.744, 8.368, 20.864], [2.494, 0.624, 22.624], [9.444, 6.774, 18.87], [3.609, 1.479, 12.099], [4.247, -0.665, 22.248], [2.52, 8.446, 16.221], [9.451, 2.708, 16.868], [2.495, 5.874, 22.626], [0.745, 8.368, 20.861], [0.748, 5.847, 20.67], [9.621, 9.681, 18.61], [0.745, 3.118, 20.858], [5.995, 2.001, 21.151], [7.746, -0.666, 22.25], [2.493, 3.433, 22.678], [7.743, 5.848, 20.67], [6.006, 4.57, 18.836], [4.244, 0.597, 20.667], [7.746, 4.584, 22.25], [0.748, 0.596, 20.665], [9.495, 2.0, 21.151], [2.43, 4.591, 18.922], [5.996, 3.429, 22.68], [6.012, -0.76, 18.444], [4.245, 4.584, 22.252], [7.746, 0.596, 20.666], [7.619, 5.453, 15.242], [0.746, 4.584, 22.249], [9.496, 5.871, 22.624], [0.832, 0.264, 18.349], [4.246, 3.118, 20.863], [2.552, 7.055, 19.11], [9.495, 7.25, 21.155], [2.693, 9.721, 18.052], [4.248, 8.37, 20.86], [9.495, 0.62, 22.62], [7.85, 2.869, 11.313], [2.496, 7.25, 21.154], [4.344, 0.33, 18.633], [0.746, -0.665, 22.247], [4.499, 9.414, 16.045], [4.193, 5.73, 18.551], [9.174, 1.131, 15.244], [5.995, 8.678, 22.685], [7.015, 6.69, 16.792], [9.496, 3.431, 22.678], [2.537, 1.7, 18.938], [6.1, 3.129, 17.456], [8.095, 4.253, 17.33], [0.562, 5.523, 15.537], [5.996, 0.618, 22.618], [7.746, 3.118, 20.861], [5.992, 5.869, 22.626], [1.466, 7.681, 12.224], [6.905, 6.788, 12.369], [3.74, 0.972, 14.606], [4.303, 5.002, 14.939], [9.343, 6.577, 15.588], [5.72, 8.132, 17.194], [8.003, 9.605, 16.613], [10.248, 3.323, 13.007], [4.004, 6.916, 16.842], [3.592, 4.039, 11.996], [7.642, 1.703, 17.154], [0.573, 0.404, 15.045], [9.633, 8.251, 16.983], [10.104, 6.41, 11.682], [8.018, 9.629, 14.011], [6.231, 6.275, 14.103], [4.193, 3.997, 17.266]]}, "run_times": ["melt and quench of 2 cells with the learned potential PET-MAD, 64 runs (161 atoms): 2,203 to 5,291 s each on 4 vCPUs (AMD EPYC, Intel Xeon).", "r²SCAN relaxation, 128 runs (161 atoms): 107 to 1,640 s each on 16 vCPUs (AMD EPYC, Intel Xeon).", "HSE06 single point, 4 runs (161 atoms): 355 to 599 s each on 16 vCPUs (AMD EPYC)."]}